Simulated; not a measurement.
{"formula": "RhIrTe4", "space_group": "P2/m", "property": "Bader charges", "method": {"name": "r²SCAN+rVV10, with Bader's analysis of the density", "program": "our DFT code", "known_error": "In our tests on over 100 crystals, our DFT code's and VASP's mean charges of an element differed by 0.01 e in the median, and by about 0.3 e at most, in perchlorates, where our DFT code's match a calculation with all the electrons."}, "notes": ["A Bader charge is not an oxidation state: in a salt it's usually smaller, and in an alloy it also counts how the atoms share the space.", "Our own script averages the atoms' charges, and gives any maximum of the density on a bond between two like atoms of a non-metal or metalloid to those atoms.", "Electrons between the atoms, as in an electride, count as an atom's unless the density has a maximum there.", "The values leave out spin–orbit coupling."], "structure": {"cell": {"a": 5.42, "b": 3.93, "c": 6.813, "beta": 90.21}, "sites": [["Rh", "1a", 0, 0, 0], ["Ir", "1f", 0, 0.5, 0.5], ["Te", "2m", 0.254, 0, 0.3345], ["Te", "2n", 0.2519, 0.5, 0.8337]], "relaxed_in": "r²SCAN+rVV10", "starting_structure": "a calculated one from the Alexandria database"}, "values": {"mean_charges_e": {"Rh": -0.22, "Ir": -0.41, "Te": 0.16}, "mean_basin_volumes_Å3": {"Rh": 17.9, "Ir": 20.1, "Te": 26.8}}, "ground_state": {"method": "r²SCAN+rVV10", "program": "our DFT code", "energy_above_hull_meV_per_atom": 39, "magnetic_order": "none"}, "run_times": {"this_property": ["Our DFT code, r²SCAN+rVV10 single point with Bader charges (6 atoms, 630 k-points): 19 s on 16 vCPUs (Intel Xeon)."]}}